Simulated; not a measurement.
{"formula": "Sr3Pd2Au2Ge4", "space_group": "Immm", "property": "relaxed structure and formation energy", "method": {"name": "r²SCAN", "program": "dft", "known_error": "On alloys and other crystals with few anions or none in our tests, it missed measured formation enthalpies by 0.05 eV per atom and volumes by 1.5% on average. Its competing phases and elements may have used any of our builds. Put on one zero, their energies agreed within 0.13 meV per atom in nine of ten, but about one magnetic run in fifty ended in another state."}, "notes": ["A learned potential took the relaxation's first steps, and DFT finished it. No distortion of lower symmetry was looked for, except any that an order of spins or orbitals brings, so the crystal may be unstable against one.", "The values with spin–orbit coupling rest on a further run, with no atom moved. All the others leave it out.", "The hull is built from a list of measured and predicted phases of these elements, in the same method. Most of those were relaxed by a learned potential and then loosely by DFT, which in a few left the potential's cell as it was.", "In our tests the cohesive energies of 22 transition metals missed by 0.4 eV per atom on average, and a compound carries its elements' errors in proportion.", "The states at the Fermi level are averaged over about 0.1 eV.", "A label such as Sr1 counts that element's sites, in the structure's order.", "The formation energy is relative to fcc Sr (ferromagnetic in r²SCAN, unlike the real metal; the moments lower that metal by about 8 meV per Sr atom), fcc Pd (ferromagnetic in r²SCAN, unlike the real metal; the moments lower that metal by about 10 meV per Pd atom), fcc Au and diamond Ge.", "Our list of phases has no other structure of this formula, so none was compared."], "structure": {"cell": {"a": 4.474, "b": 4.487, "c": 24.914}, "sites": [["Sr", "2a", 0, 0, 0], ["Sr", "4j", 0.5, 0, 0.1487], ["Pd", "4i", 0, 0, 0.2488], ["Au", "4j", 0.5, 0, 0.4005], ["Ge", "4i", 0, 0, 0.4504], ["Ge", "4j", 0.5, 0, 0.2967]], "relaxed_in": "r²SCAN", "before_relaxation": {"source": "a calculated one from the Open Quantum Materials Database", "space_group": "Immm", "cell": {"a": 4.5, "b": 4.502, "c": 25.274}, "sites": [["Sr", "2a", 0, 0, 0], ["Sr", "4j", 0.5, 0, 0.1493], ["Pd", "4i", 0, 0, 0.2498], ["Au", "4j", 0.5, 0, 0.401], ["Ge", "4i", 0, 0, 0.451], ["Ge", "4j", 0.5, 0, 0.2977]]}}, "values": {"formation_energy_eV_per_atom": -0.751, "energy_above_hull_meV_per_atom": 0, "cohesive_energy_eV_per_atom": 4.02, "band_gap_eV": 0.0, "states_at_fermi_level_per_eV_per_atom": 0.5, "unenhanced_sommerfeld_coefficient_mJ_per_K2_per_mol_of_atoms": 1.18, "density_g_per_cm3": 7.7, "volume_Å3_per_atom": 22.73, "magnetic_order": "none", "formation_energy_with_spin_orbit_eV_per_atom": -0.758, "band_gap_with_spin_orbit_eV": 0.0, "states_at_fermi_level_with_spin_orbit_per_eV_per_atom": 0.48, "dimensions_of_bonding": 3, "is_polar": false, "nearest_neighbours_Å": {"Ge–Ge": 2.47, "Pd–Ge": 2.51, "Au–Ge": 2.56, "Sr–Au": 3.34, "Sr–Ge": 3.34}, "neighbours": {"Sr1": "4 Au at 3.34 Å and 8 Ge at 3.40 Å", "Sr2": "6 Ge (2 at 3.34 and 4 at 3.45 Å), 4 Pd (2 at 3.35 and 2 at 3.40 Å) and 4 Au at 3.40 Å [1 more Ge at 3.69 Å]", "Pd": "4 Ge (2 at 2.51 and 2 at 2.54 Å), 4 Pd at 3.17 Å and 4 Sr (2 at 3.35 and 2 at 3.40 Å)", "Au": "3 Ge (2 at 2.56 and 1 at 2.58 Å) and 6 Sr (2 at 3.34 and 4 at 3.40 Å)", "Ge1": "1 Ge at 2.47 Å, 2 Au at 2.56 Å and 6 Sr (2 at 3.34 and 4 at 3.40 Å)", "Ge2": "4 Pd (2 at 2.51 and 2 at 2.54 Å), 1 Au at 2.58 Å and 4 Sr at 3.45 Å [1 more Sr at 3.69 Å]"}, "lowest_mixture_of_other_formulas": [{"formula": "SrAuGe", "space_group": "Imm2", "share_of_atoms": 0.545, "formation_energy_eV_per_atom": -0.752, "structure_is_from": "our own calculations"}, {"formula": "SrPd2Ge2", "space_group": "I4/mmm", "share_of_atoms": 0.455, "formation_energy_eV_per_atom": -0.731, "structure_is_from": "the Materials Project"}], "energy_above_that_mixture_meV_per_atom": -8}, "notes_on_the_results": {"notes": ["The relaxed crystal is itself among the listed phases, one from OQMD.", "No lower state came from starting with parallel or opposed spins."]}, "run_times": {"relaxation_and_ground_state": ["The learned potential PET-MAD, first guess at the structure, which DFT may not use (11 atoms): 16 s on 4 vCPUs (AMD EPYC).", "r²SCAN single point, 8 runs (11 atoms): from 15 s (128 k-points, light settings) to 40 s (128 k-points, spin-polarised, light settings) on 4 vCPUs (AMD EPYC), summing to 3.0 min.", "r²SCAN single point, 5 runs: from 14 s (11 atoms, 432 k-points) to 45 s (22 atoms, 120 k-points, spin-polarised, light settings) on 16 vCPUs (AMD EPYC), summing to 2.1 min.", "r²SCAN relaxation (11 atoms, 144 k-points, 5 steps): 10 s on 16 vCPUs (AMD EPYC).", "r²SCAN single point with band energies (11 atoms, 200 k-points, bands at 171 k-points): 27 s on 16 vCPUs (AMD EPYC).", "r²SCAN single point with density of states (11 atoms, 147 k-points, 1,176-point k-mesh for the density of states): 17 s on 16 vCPUs (AMD EPYC).", "r²SCAN+SOC single point with density of states (11 atoms, 147 k-points, 1,176-point k-mesh for the density of states): 62 s on 16 vCPUs (AMD EPYC).", "Together these used 78 vCPU-minutes."]}}